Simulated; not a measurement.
{"formula": "KPbMnCl5", "space_group": "C2/c", "property": "band gap", "method": {"name": "HSE06, without phonons or spin–orbit coupling, but for the values that name the coupling", "program": "dft", "known_error": "In our tests on 44 magnetic insulators of 3d metals, HSE06 missed the measured gap, mostly an edge of absorption, by 0.7 eV on average, and was usually too wide."}, "notes": ["Excitations within a partly filled d shell can absorb light far below this gap.", "That is with the moments along c, and is only an estimate, since a magnet's band edges may be other states in the two methods.", "Coordinates of k are in the reciprocal axes of the conventional cell.", "The remaining notes are on the crystal's structure and ground state.", "r²SCAN+U+rVV10 can choose the wrong magnetic order, or give one to a crystal that really has none."], "structure": {"cell": {"a": 8.909, "b": 12.293, "c": 9.737, "beta": 112.25}, "sites": [["K", "4e", 0, 0.3575, 0.25], ["Pb", "4a", 0, 0, 0], ["Mn", "4e", 0, 0.6831, 0.25], ["Cl", "4e", 0, 0.1102, 0.25], ["Cl", "8f", 0.1368, 0.2064, 0.6364], ["Cl", "8f", 0.1657, 0.4327, 0.9455]], "relaxed_in": "r²SCAN+U+rVV10 (U = 1.7 eV on Mn)", "starting_structure": "a calculated one from the Alexandria database"}, "values": {"band_gap_eV": 4.76, "gap_type": "indirect", "valence_top_at": "zone-boundary point k = (0, 1, 0)", "conduction_bottom_at": "Γ", "least_direct_gap_eV": 4.85, "least_direct_gap_at": "Γ", "band_gap_with_spin_orbit_eV": 4.08, "sizes_of_the_largest_moments_within_atomic_spheres_μB": {"Mn": 4.35}}, "ground_state": {"method": "r²SCAN+U+rVV10", "program": "dft", "energy_above_hull_meV_per_atom": 87, "band_gap_eV": 4.16, "band_gap_with_spin_orbit_eV": 3.47, "magnetic_order": "antiferromagnetic"}, "notes_on_the_results": {"notes": ["The gap with spin–orbit coupling is HSE06's, less the 0.68 eV that the coupling takes from the gap in r²SCAN+U+rVV10 on this structure."]}, "run_times": {"this_property": ["HSE06 single point with band energies (16 atoms, 12 k-points, bands at 4 k-points, spin-polarised): 24 s on 16 vCPUs (AMD EPYC)."]}}